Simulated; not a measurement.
{"material": "amorphous Y₂O₃ on GaN", "family": "amorphous insulators on GaN and silicon carbide", "design": {"channel": "GaN", "host": "Y", "guest": null, "share": 0.1, "nitrogen": 0}, "what": "one cell of amorphous Y₂O₃", "formula": "Y40O60", "method": "Quenched from the melt with the learned potential PET-MAD, which also gave the vibrations, and relaxed with its cell in r²SCAN (our DFT code). The gap with vibrations is from one snapshot, so its difference from the gap at rest is noisy. A gap is at Γ. It passes over one filled level for every 20 anions, and up to as many empty ones that are spread over fewer than ten atoms. The optical permittivity is from r²SCAN in VASP.", "check_against_measurements": {"summary": "Barriers for holes were compared with 18 photoemission values from three groups, mostly of simple oxides on GaN. A change of insulator within one group's values was 0.63 eV off, against 1.03 eV for predicting no change, but among the metal oxides alone it was hardly better than predicting no change. Barriers for electrons failed the same check (1.6 eV off, no better than no change), and oxynitrides, the interface's own dipole and the other properties are unchecked.", "properties": {"barrier for holes": {"bar": "missed, with an error in a change of 0.63 eV, where 0.5 was allowed and predicting no change gives 1.03", "least_change_taken_as_resolved": "0.65 eV"}}, "failed": {"barrier for electrons": "an error in a change of 1.63 eV, against a bar of 0.50 and 1.60 for predicting no change"}}, "caveats": ["The hybrid's gaps of these glasses can miss those of real films by about 2 eV either way. Silica's is 9.9 eV against a measured 8.9 (Afanas'ev and Stesmans, 2000), and MgO's barriers on GaN are 2.3 eV for holes and 0.1 for electrons, against a measured 1.2 and 2.8 (Supardan and colleagues, 2019)."], "caution": "Some of these results are doubtful; see the notes after them.", "quench_ps": 13.8, "partly_crystallised": true, "density_g_cm3": 5.117, "optical_permittivity_zz": 3.878, "gap_ev": {"r2scan": 3.721, "hse06": 4.71, "dielectric_dependent_pbe0": 5.51, "dielectric_dependent_pbe0_with_vibrations": 5.36}, "cations": {"Y": {"anions_around": 6.275, "median_bond_angstrom": 2.284}}, "largest_force_left_ev_angstrom": 0.017, "structure_from_learned_potential": {"lattice_angstrom": [[11.557, 0.0, 0.0], [0.0, 11.557, 0.0], [0.0, 0.0, 11.557]], "sites_fractional": [["O", 0.7269, 0.7163, 0.4782], ["Y", 0.0546, 0.8904, 0.8323], ["Y", 0.3597, 0.5955, 0.5645], ["O", 0.0002, 0.7363, 0.236], ["Y", 0.5701, 0.3004, 0.2176], ["O", 0.9575, 0.0044, 0.711], ["Y", 0.2801, 0.9206, 0.5431], ["Y", 0.5568, 0.3513, 0.5347], ["O", 0.7715, 0.4949, 0.745], ["Y", 0.0699, 0.639, 0.586], ["Y", 0.8705, 0.6286, 0.3659], ["O", 0.4594, 0.9998, 0.5632], ["O", 0.7612, 0.6897, 0.2199], ["O", 0.6508, 0.9789, 0.0057], ["O", 0.4874, 0.7711, 0.8703], ["Y", 0.1985, 0.1017, 0.3159], ["O", 0.4117, 0.3954, 0.1823], ["O", 0.1584, 0.2233, 0.9329], ["Y", 0.0626, 0.3946, 0.3842], ["O", 0.4451, 0.0499, 0.8371], ["O", 0.2503, 0.6599, 0.1533], ["Y", 0.8471, 0.8577, 0.61], ["O", 0.3893, 0.2707, 0.9314], ["O", 0.3972, 0.4122, 0.4565], ["O", 0.5855, 0.9014, 0.309], ["O", 0.8345, 0.4791, 0.9906], ["O", 0.5104, 0.5151, 0.6567], ["O", 0.5811, 0.2186, 0.3907], ["O", 0.0186, 0.7225, 0.9913], ["Y", 0.9819, 0.9052, 0.3476], ["Y", 0.8736, 0.8031, 0.0998], ["Y", 0.262, 0.3437, 0.5783], ["O", 0.8525, 0.9531, 0.2127], ["O", 0.193, 0.512, 0.4799], ["O", 0.4163, 0.264, 0.6752], ["O", 0.1743, 0.9727, 0.9567], ["Y", 0.0301, 0.3343, 0.8553], ["O", 0.9447, 0.479, 0.2548], ["Y", 0.5303, 0.1517, 0.9775], ["Y", 0.2574, 0.3478, 0.0676], ["O", 0.5341, 0.7041, 0.1423], ["O", 0.14, 0.2453, 0.6974], ["O", 0.1676, 0.2394, 0.449], ["Y", 0.564, 0.101, 0.6876], ["Y", 0.8528, 0.3853, 0.6086], ["O", 0.0213, 0.5086, 0.7556], ["Y", 0.5244, 0.9107, 0.1328], ["Y", 0.1785, 0.8311, 0.0969], ["Y", 0.3409, 0.8924, 0.8604], ["O", 0.2344, 0.7443, 0.9017], ["Y", 0.072, 0.5746, 0.1402], ["Y", 0.8424, 0.3604, 0.1464], ["O", 0.8678, 0.0028, 0.4784], ["Y", 0.4991, 0.0453, 0.3817], ["O", 0.7593, 0.7233, 0.9696], ["O", 0.8793, 0.2696, 0.7665], ["Y", 0.6711, 0.6038, 0.6245], ["Y", 0.3944, 0.6707, 0.0184], ["O", 0.6906, 0.2215, 0.5955], ["O", 0.9874, 0.7492, 0.7261], ["O", 0.9138, 0.9738, 0.9591], ["O", 0.5832, 0.4847, 0.9287], ["Y", 0.7781, 0.1614, 0.4318], ["Y", 0.6014, 0.7213, 0.3328], ["O", 0.5078, 0.104, 0.1711], ["O", 0.1697, 0.2096, 0.1684], ["Y", 0.6738, 0.5822, 0.0758], ["O", 0.9319, 0.2579, 0.4868], ["Y", 0.1758, 0.5754, 0.8551], ["Y", 0.6573, 0.8408, 0.8592], ["Y", 0.0394, 0.1247, 0.578], ["Y", 0.8776, 0.6266, 0.8428], ["Y", 0.2796, 0.16, 0.8045], ["Y", 0.4353, 0.4274, 0.8206], ["O", 0.7984, 0.2081, 0.252], ["O", 0.9549, 0.5108, 0.4998], ["O", 0.6719, 0.2592, 0.0565], ["O", 0.7528, 0.7365, 0.7316], ["Y", 0.7845, 0.0878, 0.1061], ["O", 0.1166, 0.9964, 0.463], ["O", 0.6863, 0.4485, 0.2082], ["Y", 0.8279, 0.0934, 0.8206], ["O", 0.9652, 0.7607, 0.4794], ["O", 0.1751, 0.4454, 0.2354], ["O", 0.2428, 0.7416, 0.592], ["O", 0.1029, 0.9737, 0.2043], ["Y", 0.0711, 0.1025, 0.0504], ["O", 0.7085, 0.4589, 0.5082], ["O", 0.2245, 0.9815, 0.7202], ["O", 0.6529, 0.1902, 0.8372], ["O", 0.7084, 0.9741, 0.7261], ["Y", 0.3349, 0.5169, 0.3011], ["O", 0.3617, 0.8691, 0.0579], ["O", 0.3271, 0.5098, 0.949], ["Y", 0.7239, 0.3642, 0.8833], ["O", 0.3311, 0.9847, 0.3596], ["O", 0.4417, 0.6503, 0.4047], ["O", 0.91, 0.2131, 0.0114], ["O", 0.1021, 0.4566, 0.9904], ["O", 0.2765, 0.4894, 0.7136]]}, "structure_after_r2scan": {"lattice_angstrom": [[11.939, 0.089, 1.197], [0.089, 11.163, 0.048], [1.197, 0.048, 11.118]], "sites_fractional": [["O", 0.7441, 0.7382, 0.5417], ["Y", 0.096, 0.8368, 0.8067], ["Y", 0.3715, 0.5874, 0.5462], ["O", 0.9741, 0.7265, 0.2484], ["Y", 0.4972, 0.3354, 0.223], ["O", 0.0139, 0.9906, 0.7404], ["Y", 0.27, 0.8742, 0.4917], ["Y", 0.6017, 0.3816, 0.463], ["O", 0.7898, 0.4751, 0.7616], ["Y", 0.0667, 0.6049, 0.59], ["Y", 0.8631, 0.6108, 0.4007], ["O", 0.631, 0.0046, 0.5293], ["O", 0.737, 0.7025, 0.2747], ["O", 0.5854, 0.9897, 0.0594], ["O", 0.5223, 0.7301, 0.8065], ["Y", 0.23, 0.0975, 0.2666], ["O", 0.4679, 0.5152, 0.1473], ["O", 0.1147, 0.1921, 0.9391], ["Y", 0.0648, 0.3587, 0.3462], ["O", 0.4936, 0.9885, 0.8332], ["O", 0.2393, 0.7028, 0.1679], ["Y", 0.857, 0.8383, 0.6478], ["O", 0.3476, 0.2233, 0.8939], ["O", 0.4248, 0.4291, 0.4092], ["O", 0.584, 0.9551, 0.3018], ["O", 0.7644, 0.4947, 0.0229], ["O", 0.5145, 0.5088, 0.6146], ["O", 0.5796, 0.2072, 0.3415], ["O", 0.042, 0.7431, 0.9882], ["Y", 0.998, 0.8878, 0.3597], ["Y", 0.8734, 0.8185, 0.1274], ["Y", 0.2749, 0.3295, 0.5415], ["O", 0.827, 0.9436, 0.3027], ["O", 0.2197, 0.5246, 0.4716], ["O", 0.4158, 0.2272, 0.6109], ["O", 0.2267, 0.9467, 0.8713], ["Y", 0.0242, 0.3231, 0.8391], ["O", 0.9414, 0.4734, 0.2475], ["Y", 0.4698, 0.1262, 0.9949], ["Y", 0.2257, 0.3219, 0.0456], ["O", 0.5242, 0.7416, 0.0739], ["O", 0.1506, 0.2279, 0.6816], ["O", 0.1823, 0.2321, 0.4242], ["Y", 0.6251, 0.0919, 0.7053], ["Y", 0.8419, 0.3604, 0.5979], ["O", 0.0373, 0.5084, 0.768], ["Y", 0.4594, 0.887, 0.2041], ["Y", 0.2104, 0.8589, 0.0578], ["Y", 0.3888, 0.8521, 0.7735], ["O", 0.2892, 0.7183, 0.9045], ["Y", 0.08, 0.5905, 0.1374], ["Y", 0.8246, 0.3757, 0.1575], ["O", 0.898, 0.996, 0.5196], ["Y", 0.4807, 0.0773, 0.4653], ["O", 0.7654, 0.7419, 0.0183], ["O", 0.9086, 0.2278, 0.7239], ["Y", 0.6553, 0.5986, 0.6908], ["Y", 0.4337, 0.6125, 0.9695], ["O", 0.6973, 0.2428, 0.5635], ["O", 0.9758, 0.7355, 0.7366], ["O", 0.8629, 0.0013, 0.0416], ["O", 0.5596, 0.4862, 0.8615], ["Y", 0.7997, 0.1205, 0.4249], ["Y", 0.6824, 0.8468, 0.4059], ["O", 0.3606, 0.2313, 0.1542], ["O", 0.1052, 0.2248, 0.1962], ["Y", 0.6465, 0.6132, 0.1499], ["O", 0.9396, 0.2332, 0.4581], ["Y", 0.197, 0.5619, 0.8424], ["Y", 0.6336, 0.8415, 0.9137], ["Y", 0.0393, 0.1215, 0.5682], ["Y", 0.8639, 0.6156, 0.8698], ["Y", 0.2579, 0.123, 0.7824], ["Y", 0.4417, 0.3708, 0.7755], ["O", 0.8325, 0.1933, 0.2336], ["O", 0.9739, 0.4829, 0.4966], ["O", 0.6161, 0.2413, 0.0758], ["O", 0.7497, 0.7227, 0.7858], ["Y", 0.6867, 0.0879, 0.1726], ["O", 0.1337, 0.9761, 0.4345], ["O", 0.6604, 0.4396, 0.2649], ["Y", 0.8697, 0.0806, 0.8578], ["O", 0.9815, 0.7392, 0.4919], ["O", 0.1924, 0.4606, 0.2102], ["O", 0.2298, 0.728, 0.6565], ["O", 0.0833, 0.973, 0.179], ["Y", 0.9929, 0.1245, 0.1031], ["O", 0.7385, 0.4878, 0.5115], ["O", 0.3518, 0.9674, 0.6182], ["O", 0.5823, 0.2366, 0.833], ["O", 0.7461, 0.9817, 0.7841], ["Y", 0.313, 0.5751, 0.2796], ["O", 0.3362, 0.9781, 0.1101], ["O", 0.3238, 0.4681, 0.9278], ["Y", 0.6881, 0.363, 0.9113], ["O", 0.3603, 0.0043, 0.3592], ["O", 0.3827, 0.7306, 0.3888], ["O", 0.8749, 0.2568, 0.9788], ["O", 0.089, 0.4514, 0.9881], ["O", 0.2908, 0.458, 0.691]]}, "notes_on_the_results": {"known_limit": "Against 12 measured cases on GaN and SiC, ten of this method's conduction edges were within about 0.8 eV, as often high as low. MgO's was about 3 eV too low, and that of an oxide of Al and Ti 1.5 eV too high. So a change in the barrier for electrons between insulators was no better than predicting none. "}, "run_times": ["r²SCAN and HSE06 on the channel's crystal in our DFT code (4 atoms): 11 s on 16 vCPUs (Intel Xeon).", "melt, quench and vibrations of the glass with PET-MAD, 6 runs (100 atoms): 794 to 1,457 s each on 4 vCPUs (AMD EPYC, Intel Xeon).", "r²SCAN relaxation of the glass in our DFT code, 6 runs (100 atoms): 71 to 793 s each on 16 vCPUs (AMD EPYC, Intel Xeon).", "levels of the glass in our DFT code, once with HSE06 and twice with dielectric-dependent PBE0, 6 runs (100 atoms): 268 to 374 s each on 16 vCPUs (AMD EPYC, Intel Xeon).", "melt and quench of the insulator on the channel with PET-MAD, 10 runs (282 atoms): 665 to 1,709 s each on 16 vCPUs (AMD EPYC, Intel Xeon).", "r²SCAN relaxation of the stack in our DFT code, 10 runs (372 atoms): 448 to 939 s each on 16 vCPUs (AMD EPYC, Intel Xeon)."]}